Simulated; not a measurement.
{"formula": "Ta2V3Ru", "space_group": "R-3m", "property": "Bader charges", "method": {"name": "r²SCAN, with Bader's analysis of the density", "program": "our DFT code", "known_error": "In our tests on over 100 crystals, our DFT code's and VASP's mean charges of an element differed by 0.01 e in the median, and by about 0.3 e at most, in perchlorates, where our DFT code's match a calculation with all the electrons."}, "notes": ["A Bader charge is not an oxidation state: in a salt it's usually smaller, and in an alloy it also counts how the atoms share the space.", "Our own script averages the atoms' charges, and gives any maximum of the density on a bond between two like atoms of a non-metal or metalloid to those atoms.", "Electrons between the atoms, as in an electride, count as an atom's unless the density has a maximum there.", "The values leave out spin–orbit coupling."], "structure": {"cell": {"a": 5.044, "c": 12.253}, "sites": [["Ta", "6c", 0, 0, 0.3741], ["V", "9d", 0.5, 0, 0.5], ["Ru", "3a", 0, 0, 0]], "relaxed_in": "r²SCAN", "starting_structure": "a calculated one from the Alexandria database"}, "values": {"mean_charges_e": {"Ta": 0.57, "V": 0.29, "Ru": -2.02}, "mean_basin_volumes_Å3": {"Ta": 16.8, "V": 12.0, "Ru": 20.4}}, "ground_state": {"method": "r²SCAN", "program": "our DFT code", "energy_above_hull_meV_per_atom": 0, "magnetic_order": "none"}, "run_times": {"this_property": ["Our DFT code, r²SCAN single point with Bader charges (6 atoms, 1,024 k-points): 28 s on 4 vCPUs (AMD EPYC)."]}}